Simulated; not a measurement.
{"formula": "Rb3BAsP", "space_group": "Cc", "property": "electric field gradients and quadrupole couplings", "method": {"name": "r²SCAN+rVV10", "program": "dft", "known_error": "In our tests on 74 crystals, 83 quadrupole couplings of various elements lay typically 10% from the measured ones, and within 25% four times in five, though small ones can be far off."}, "notes": ["The gradients are for atoms at rest. Vzz is the tensor's principal value of largest size. A coupling is the size of eQVzz/h, for the isotope's tabulated quadrupole moment Q (Stone, IAEA, INDC(NDS)-0833, 2021). A site's number counts its element's sites in the structure's order.", "The remaining notes are on the crystal's structure and ground state.", "The gap in r²SCAN+rVV10 is typically 20 to 30% too narrow, by our tests."], "caution": "Some of these results are doubtful; see the notes after them.", "values": {"sites": {"Rb1": {"Vzz_1e21_V_per_m2": 3.38, "asymmetry": 0.39, "isotope": "87Rb", "quadrupole_coupling_size_MHz": 10.9, "highest_NQR_line_MHz": 5.59}, "Rb2": {"Vzz_1e21_V_per_m2": 2.88, "asymmetry": 0.17, "isotope": "87Rb", "quadrupole_coupling_size_MHz": 9.29, "highest_NQR_line_MHz": 4.67}, "Rb3": {"Vzz_1e21_V_per_m2": -2.81, "asymmetry": 0.84, "isotope": "87Rb", "quadrupole_coupling_size_MHz": 9.06, "highest_NQR_line_MHz": 5.03}, "B": {"Vzz_1e21_V_per_m2": -2.76, "asymmetry": 0.01, "isotope": "11B", "quadrupole_coupling_size_MHz": 2.71, "highest_NQR_line_MHz": 1.35}, "As": {"Vzz_1e21_V_per_m2": -1.7, "asymmetry": 0.61, "Vzz_axis": "at 35° to its shortest bond (to B)", "isotope": "75As", "quadrupole_coupling_size_MHz": 12.8, "highest_NQR_line_MHz": 6.77}, "P": {"Vzz_1e21_V_per_m2": -2.65, "asymmetry": 0.13}}}, "structure": {"cell": {"a": 9.588, "b": 9.258, "c": 9.513, "beta": 111.01}, "sites": [["Rb", "4a", 0, 0.0511, 0], ["Rb", "4a", 0.0873, 0.4477, 0.033], ["Rb", "4a", 0.2934, 0.1527, 0.7688], ["B", "4a", 0.2994, 0.217, 0.2625], ["As", "4a", 0.1719, 0.2195, 0.3729], ["P", "4a", 0.4201, 0.2208, 0.1598]], "relaxed_in": "r²SCAN+rVV10", "starting_structure": "a guess, made by putting other elements into another crystal's structure, and relaxing or resizing it with learned potentials"}, "ground_state": {"method": "r²SCAN+rVV10", "program": "dft", "energy_above_hull_meV_per_atom": 0, "magnetic_order": "none"}, "notes_on_the_results": {"notes": ["By Löwdin's projections, As's p orbital along the axis of Vzz holds 1.32 electrons, and the two across it 1.44 each on average. These counts move charge from anions to cations, so they compare only between sites with like neighbours, and to about 0.03 electron. In our tests an imbalance of under 0.2 electron followed the gradient poorly.", "Where the asymmetry is near 1, Vzz's sign and axis say little."]}, "run_times": {"this_property": ["r²SCAN+rVV10 single point with electric field gradients (12 atoms, 96 k-points): 26 s on 16 vCPUs (Intel Xeon).", "r²SCAN+rVV10 single point (12 atoms, 96 k-points): 25 s on 16 vCPUs (Intel Xeon).", "Together these used 14 vCPU-minutes."]}}